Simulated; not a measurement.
{"formula": "Ba2PaZrO6", "space_group": "P4/mmm", "property": "electric field gradients and quadrupole couplings", "method": {"name": "r²SCAN", "program": "dft", "known_error": "In our tests on 74 crystals, none a known magnet or with a U, 83 quadrupole couplings lay typically 10% from the measured ones, but small ones can be far off, and in four salts with nearly degenerate d orbitals Fe's Mössbauer splittings were mostly 1.6 to 3 times too large."}, "notes": ["The gradients are for atoms at rest. Vzz is the tensor's principal value of largest size. A coupling is the size of eQVzz/h, for the isotope's tabulated quadrupole moment Q (Stone, IAEA, INDC(NDS)-0833, 2021). A site's number counts its element's sites in the structure's order.", "Spin–orbit coupling is left out, which can move the gradients at and beside Pa. In our tests it moved some heavy elements' by next to nothing, and Bi's in Bi₂Se₃ by over half.", "The gradients are those of the magnetic state, whose order, uneven filling of the orbitals or slight distortion can give a site a gradient or an asymmetry that the structure's symmetry forbids. Where it makes a site's atoms differ, the largest is given. An NQR line leaves out the hyperfine field of that order, which would split it.", "The remaining notes are on the crystal's structure and ground state.", "Few compounds of Pa have been made, so a missing competing phase is likelier than usual.", "A partly filled 5f shell has several states in r²SCAN, and a calculation can end in one that is up to 0.1 eV per atom above the lowest, with another gap and another ranking of the magnetic orders.", "r²SCAN can give a metal moments that are too large, or that the real one lacks, and can choose the wrong order."], "caution": "Some of these results are doubtful; see the notes after them.", "structure": {"cell": {"a": 4.349, "c": 8.703}, "sites": [["Ba", "2g", 0, 0, 0.2724], ["Pa", "1c", 0.5, 0.5, 0], ["Zr", "1d", 0.5, 0.5, 0.5], ["O", "2e", 0, 0.5, 0.5], ["O", "2f", 0, 0.5, 0], ["O", "2h", 0.5, 0.5, 0.2614]], "relaxed_in": "r²SCAN", "starting_structure": "a calculated one from the Alexandria database"}, "values": {"sites": {"Ba": {"Vzz_1e21_V_per_m2": 1.44, "asymmetry": 0.0, "isotope": "137Ba", "quadrupole_coupling_size_MHz": 8.22, "highest_NQR_line_MHz": 4.11}, "Pa": {"Vzz_1e21_V_per_m2": null}, "Zr": {"Vzz_1e21_V_per_m2": -7.41, "asymmetry": 0.0, "isotope": "91Zr", "quadrupole_coupling_size_MHz": 31.5, "highest_NQR_line_MHz": 9.46}, "O1": {"Vzz_1e21_V_per_m2": 0.97, "asymmetry": 0.37, "Vzz_axis": "at right angles to c", "isotope": "17O", "quadrupole_coupling_size_MHz": 0.6, "highest_NQR_line_MHz": 0.175}, "O2": {"Vzz_1e21_V_per_m2": -3.31, "asymmetry": 0.36, "Vzz_axis": "at right angles to c (towards a neighbouring Pa)", "isotope": "17O", "quadrupole_coupling_size_MHz": 2.05, "highest_NQR_line_MHz": 0.6}, "O3": {"Vzz_1e21_V_per_m2": -2.57, "asymmetry": 0.0, "Vzz_axis": "along c (along its bonds to Pa and Zr)", "isotope": "17O", "quadrupole_coupling_size_MHz": 1.59, "highest_NQR_line_MHz": 0.477}}}, "ground_state": {"method": "r²SCAN", "program": "dft", "energy_above_hull_meV_per_atom": 49, "magnetic_order": "ferromagnetic", "kind_of_order_is_decided_in_this_method": false}, "notes_on_the_results": {"notes": ["In 10²¹ V/m², Vzz comes out as +15.6 (asymmetry 0.00) at Pa. That isn't given as a value, since the f shell may be partly filled, and this calculation can't be relied on for which of its orbitals are filled.", "By Löwdin's projections, O1's p orbital along the axis of Vzz holds 1.66 electrons, and the two across it 1.67 each on average; O2's p orbital along the axis of Vzz holds 1.59 electrons, and the two across it 1.62 each on average; O3's p orbital along the axis of Vzz holds 1.64 electrons, and the two across it 1.65 each on average. These counts move charge from anions to cations, so they compare only between sites with like neighbours, and to about 0.03 electron. In our tests an imbalance of under 0.2 electron followed the gradient poorly.", "At Ba and Zr, a coarser mesh of k-points may change the gradient by up to a quarter, or by 0.04 × 10²¹ V/m² where it is small.", "The remaining notes are on the crystal's structure and ground state.", "The ground state's moments on protactinium are the spins alone, without the orbital moments that spin–orbit coupling brings. The real moments on protactinium, and their order, may be quite different, or they may vanish.", "The magnetic order is undecided, since the lowest states are too close to rank with confidence.", "r²SCAN puts the filled 5f levels of protactinium too high and the empty ones too low, which can close a gap, and then makes its magnetic order unreliable. Such salts are usually insulators, so the real crystal may well have a gap."]}, "run_times": {"this_property": ["r²SCAN single point with electric field gradients, 2 runs (10 atoms, spin-polarised): 51 s (1,152 k-points) and 68 s (2,352 k-points) on 16 vCPUs (Intel Xeon).", "r²SCAN single point (10 atoms, 512 k-points, spin-polarised): 83 s on 4 vCPUs (Intel Xeon).", "Together these used 37 vCPU-minutes."]}}